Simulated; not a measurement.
{"formula": "LaGa2Ge", "space_group": "P4/mmm", "property": "optical response and colour of a metal", "method": {"name": "r²SCAN", "program": "dft", "known_error": "In our tests on 21 metals, its reflectance near 633 nm missed the measured one by 4 percentage points in the median, but by 19 to 28 in copper, TiN and AuAl₂, and in an earlier test by 38 in VN."}, "notes": ["The spectrum is that of independent particles, without local fields or spin–orbit coupling. The free electrons' damping isn't calculated, but taken as 0.1 eV. The transitions between bands are smeared by 0.1 eV, and their lifetimes, which would smooth peaks and dips, are left out.", "A reflectance is a flat surface's at normal incidence, and the colour is that of its mirror reflection in daylight. They and ε are means over polarisations. The film is free-standing and has that mean ε, and the sunlight is AM1.5G. The sphere is far smaller than the wavelength, and a value for a range is a mean over photon energy. The dip is the lowest clear local minimum from 390 to 750 nm, and its place is only rough.", "r²SCAN misplaces the f levels of La, so the transitions from or to them are unreliable.", "The lowest plasmon is taken as the first energy at which ε₁ rises through zero with an ε₂ under 2, or under 5 if that zero is sharp. The strongest peak of energy loss can lie far higher. Over 8 eV ε₁ often grazes zero, so the plasmon can be many eV wide, and another zero could have counted. Its energy hasn't been tested against measurement."], "values": {"unscreened_plasma_energy_of_free_electrons_eV": 6.82, "least_unscreened_plasma_energy_over_polarisations_eV": 6.69, "polarisation_of_plasmon_and_onset": "none, as they are those of the mean ε", "lowest_plasmon_eV": 13.94, "interband_onset_eV": null, "reflectance_percent": {"450 nm": 72, "550 nm": 75, "633 nm": 72, "650 nm": 71}, "permittivity_at_633_nm": {"ε1": -17, "ε2": 28}, "dip_in_reflectance": {"wavelength_nm": 690, "reflectance_percent": 70}, "interband_ε2": {"0.5 eV": 88, "0.75 eV": 65, "1 eV": 38, "1.25 eV": 33, "1.5 eV": 28, "2 eV": 26, "3 eV": 9.5, "5 eV": 6.1}, "plasmonic_quality_−ε1/ε2_at_633_nm": 0.62, "colour_CIELAB": {"L*": 89, "a*": -2, "b*": 2, "C*": 3}, "sunlight_absorbed_by_an_opaque_piece_percent": 25, "daylight_through_a_10_nm_film_percent": 17, "width_of_hyperbolic_range_eV": 0.0, "absorption_of_a_small_sphere_in_water_um2_per_um3": {"400 to 700 nm": 13, "700 to 1350 nm": 3.2}, "mean_interband_ε2_from_800_to_2500_nm": 48}, "structure": {"cell": {"a": 4.388, "c": 4.563}, "sites": [["La", "1a", 0, 0, 0], ["Ga", "2e", 0, 0.5, 0.5], ["Ge", "1c", 0.5, 0.5, 0]], "relaxed_in": "r²SCAN", "starting_structure": "a calculated one from the Alexandria database"}, "ground_state": {"method": "r²SCAN", "program": "dft", "energy_above_hull_meV_per_atom": 196, "magnetic_order": "none"}, "notes_on_the_results": {"notes": ["The free electrons' plasma energy is 6.82 eV (6.7 across c and 7.1 along c). With the transitions between bands, the lowest plasmon lies at 13.94 eV, where the mean ε₁ rises through zero and ε₂, with the free electrons' part, is 0.26.", "The mean ε₂ of the transitions between bands is already over 1 at 0.3 eV, the lowest energy that is looked at, so no onset is given. A clear window, in which it stays under 1 just above the plasmon, is looked for only where the plasmon lies under 5 eV.", "The absorption of a small sphere of it in water has no strong, clear peak between 0.5 and 5 eV, but rises to 85 μm² per μm³ by 5 eV. The sphere's plasmon needs ε₁ near −3.5 and a small ε₂."]}, "run_times": {"this_property": ["r²SCAN single point with independent-particle optics (4 atoms, 686 k-points, 64 bands, k·p interpolation between the k-points): 68 s on 4 vCPUs (Intel Xeon)."]}}